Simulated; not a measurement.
{"formula": "C12H16N2O4S2", "space_group": "P2_1", "property": "band gap", "method": {"name": "HSE06, without phonons or spin–orbit coupling, but for the values that name the coupling", "program": "dft", "known_error": ""}, "notes": ["HSE06's band edges were sought on its k-mesh, at points where the ground state's bands lie at or near their edges, and where its own levels pointed to a narrower gap. So a place that symmetry doesn't fix is usually taken from those bands, and is only rough.", "Coordinates of k are in the reciprocal axes of the conventional cell."], "structure": {"cell": {"a": 9.927, "b": 5.481, "c": 13.647, "beta": 112.06}, "sites": [["C", "2a", 0.0191, 0, 0.3814], ["C", "2a", 0.0165, 0.219, 0.3291], ["C", "2a", 0.1039, 0.8702, 0.698], ["C", "2a", 0.0996, 0.4337, 0.5936], ["C", "2a", 0.1519, 0.395, 0.9031], ["C", "2a", 0.2198, 0.5858, 0.6198], ["C", "2a", 0.2223, 0.8065, 0.6715], ["C", "2a", 0.2978, 0.1558, 0.1867], ["C", "2a", 0.3054, 0.9669, 0.269], ["C", "2a", 0.3446, 0.9822, 0.6999], ["C", "2a", 0.3702, 0.7153, 0.9878], ["C", "2a", 0.4547, 0.6203, 0.3536], ["H", "2a", 0.0395, 0.3443, 0.8876], ["H", "2a", 0.1073, 0.2741, 0.3089], ["H", "2a", 0.1126, 0.8796, 0.4019], ["H", "2a", 0.107, 1.0405, 0.7388], ["H", "2a", 0.0983, 0.2624, 0.5539], ["H", "2a", 0.1747, 0.3952, 0.8309], ["H", "2a", 0.1804, 0.4394, 0.1179], ["H", "2a", 0.227, 0.2743, 0.962], ["H", "2a", 0.202, 0.8695, 0.2451], ["H", "2a", 0.3128, 0.5278, 0.6025], ["H", "2a", 0.3204, 0.0633, 0.343], ["H", "2a", 0.3911, 0.7068, 0.9149], ["H", "2a", 0.4063, 0.8895, 0.0273], ["H", "2a", 0.4006, 0.8537, 0.5765], ["H", "2a", 0.4218, 0.5652, 0.0412], ["H", "2a", 0.4847, 0.8185, 0.2388], ["O", "2a", 0.1595, 0.6821, 0.0612], ["O", "2a", 0.1804, 0.2897, 0.1632], ["O", "2a", 0.3676, 0.1298, 0.772], ["O", "2a", 0.3916, 0.1818, 0.1499], ["N", "2a", 0.4239, 0.8018, 0.2845], ["N", "2a", 0.4265, 0.9754, 0.6373], ["S", "2a", 0.1781, 0.699, 0.9555], ["S", "2a", 0.3586, 0.5567, 0.4288]], "relaxed_in": "r²SCAN+rVV10", "starting_structure": "a measured one from the Crystallography Open Database"}, "values": {"band_gap_eV": 3.61, "gap_type": "indirect", "valence_top_at": "near k = (0.33, 0.33, −0.67)", "conduction_bottom_at": "Γ", "least_direct_gap_eV": 3.65, "least_direct_gap_at": "near k = (0, 0.2, 0)", "band_gap_with_spin_orbit_eV": 3.61}, "ground_state": {"method": "r²SCAN+rVV10", "program": "dft", "energy_above_hull_meV_per_atom": 178, "band_gap_eV": 2.77, "magnetic_order": "none"}, "notes_on_the_results": {"notes": ["Spin–orbit coupling doesn't change the gap in r²SCAN on this structure, and so is taken not to change HSE06's.", "The remaining notes are on the crystal's structure and ground state.", "Its volume ends 8% smaller than in the measured structure from which it began. The calculation leaves out thermal and zero-point expansion."]}, "run_times": {"this_property": ["HSE06 single point with band energies (72 atoms, 18 k-points, bands at 8 k-points): 1.7 min on 32 vCPUs (Intel Xeon).", "r²SCAN single point, 2 runs (72 atoms): 20 s (18 k-points) and 30 s (60 k-points) on 16 vCPUs (Intel Xeon).", "r²SCAN single point with band energies, 2 runs (72 atoms, 18 k-points): 39 s (bands at 28 k-points) and 74 s (bands at 67 k-points) on 16 vCPUs (Intel Xeon).", "r²SCAN+SOC single point with band energies (72 atoms, 18 k-points, with a search for the band edges over many further k-points): 4.1 min on 16 vCPUs (AMD EPYC).", "Together these used 2.7 vCPU-hours.", "Of these, the runs added for a study of the band edges with spin–orbit coupling (methods run: r²SCAN, r²SCAN+SOC) used 1.8 vCPU-hours.", "A calculation may also rest on runs that weren't added for it."]}}